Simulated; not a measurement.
{"formula": "Ni3CrSe4", "space_group": "P-43m", "property": "magnetic ground state among collinear orders", "method": {"name": "r²SCAN", "program": "dft", "known_error": "On metals of V to Ni other than oxides and halides in our tests, it told rightly whether a magnet has a net moment or is an antiferromagnet in 82 of 96, made strong magnets' net moments 14% too large on average, and gave moments to 13 of 22 that have no magnetic order. Its competing phases and elements may have used any of our builds. Put on one zero, their energies agreed within 0.13 meV per atom in nine of ten, but about one magnetic run in fifty ended in another state."}, "notes": ["The moments are spins alone, and a site's is that within a sphere whose radius is about 0.4 of its atom's shortest bond.", "Plain r²SCAN's moments in the antiferromagnetic metals that we tested were about right where the measured ones are large, but 1 to 2 μB too high where those are about 2 μB or less. Plain r²SCAN also gives moments, small or large, to many metals that have no magnetic order.", "Without a U, r²SCAN can turn an insulating sulfide or selenide with moments into a metal, as r²SCAN did GaV₄S₈ in our tests, though most such metals had no gap in HSE06 either."], "caution": "Some of these results are doubtful; see the notes after them.", "structure": {"cell": {"a": 5.392}, "sites": [["Ni", "3c", 0, 0.5, 0.5], ["Cr", "1b", 0.5, 0.5, 0.5], ["Se", "4e", 0.2511, 0.2511, 0.2511]], "relaxed_in": "r²SCAN", "starting_structure": "a calculated one from the Open Quantum Materials Database"}, "values": {"magnetic_order": "antiferromagnetic", "kind_of_order_is_decided_in_this_method": true, "net_moment_μB_per_formula_unit": 0.0, "site_moments_μB": {"Ni": [0.7, -0.7, 0.0], "Cr": [1.54, -1.54], "Se": [0.12, -0.12]}, "list_of_orders": [{"order": "the ground state's order (spins opposed in all of the Cr–Ni pairs at 2.68 Å, 1/3 of the Ni–Ni pairs at 5.35 Å and 1/3 of the Cr–Cr pairs at 5.35 Å)", "energy_meV_per_magnetic_atom": -5.4}, {"order": "parallel spins (no moment on Ni)", "energy_meV_per_magnetic_atom": 0}, {"order": "spins opposed in all of the Cr–Ni pairs at 2.68 Å, 2/3 of the Ni–Ni pairs at 5.35 Å and 2/3 of the Cr–Cr pairs at 5.35 Å (0.6 μB on only 1/3 of the Ni)", "energy_meV_per_magnetic_atom": 4.4}, {"order": "Cr opposed to Ni (spins opposed in all of the Cr–Ni pairs at 2.68 Å, none of the Ni–Ni pairs at 5.35 Å and none of the Cr–Cr pairs at 5.35 Å) (0.7 μB on Ni and 1.1 μB on Cr)", "energy_meV_per_magnetic_atom": 9.1}]}, "ground_state": {"method": "r²SCAN", "program": "dft", "energy_above_hull_meV_per_atom": 89}, "notes_on_the_results": {"notes": ["By their coarse meshes of k-points, the list's energies can be several meV off.", "Spins are opposed in all of the Cr–Ni pairs at 2.70 Å and in none of the Ni–Ni pairs at 3.81 Å.", "This is the lowest state found from 23 collinear starts. The list's distances and energies, per magnetic atom, are from rougher runs with fewer k-points, on the structure relaxed from parallel spins. With the two compared states relaxed and with the full k-points, this state lies 10.3 meV per magnetic atom below parallel spins. The list leaves out further states, from +21 up. The atoms that count as magnetic here are 2/3 of the Ni and all of the Cr."]}}